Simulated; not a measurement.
{"formula": "LaBePuN3", "space_group": "P-1", "property": "effective masses", "method": {"name": "r²SCAN without spin–orbit coupling or phonons, as the bare bands' conductivity masses, averaged over each edge's carriers at 300 K", "program": "The DFT code and BoltzTraP2 26.3.1"}, "notes": ["A carrier's mass is the harmonic mean over directions.", "The distance to the next band is the least at one k-point, among the states within 0.1 eV of the edge.", "A density-of-states mass is that of one band with both spins which would hold as many carriers.", "The moments are held in their order, which a real crystal may have lost at 300 K. Another order, even of nearly the same energy, can halve or double a heavy mass.", "The calculated cell is nearly 2 copies of a smaller one. That folds the bands, so the next band can be the same one, brought from another wavevector.", "In reality an actinide's 5f bands are much changed by spin–orbit coupling and by correlation, which are left out, so the figures for any edge that is made of them are only a rough guide.", "The remaining notes are on the crystal's structure and ground state.", "A partly filled 5f shell has several states in r²SCAN, and a calculation can end in one that is up to 0.1 eV per atom above the lowest, with another gap and another ranking of the magnetic orders. An order of the 5f electrons can distort a crystal far more here than it really does: in our tests it strained a cubic one by 3.5%.", "r²SCAN puts the filled 5f levels of plutonium too high and the empty ones too low, so the real gap may be much wider than r²SCAN's.", "The ground state's two gaps alone don't show whether spin–orbit coupling has inverted the bands.", "With spin–orbit coupling a gap in r²SCAN is usually too narrow, unless the bands are inverted, so it needn't be nearer the real one than the gap without.", "r²SCAN can choose the wrong magnetic order, or give one to a crystal that really has none."], "caution": "Some of these results are doubtful; see the notes after them.", "values": {"electron_mass_mₑ": 1.6, "electron_masses_by_direction_mₑ": {"at 24° from [1−11]": 0.95, "at 14° from b": 1.9, "at 18° from the normal to the bc plane": 3.1}, "electron_density_of_states_mass_mₑ": 1.2, "effective_density_of_conduction_states_at_300_K_per_cm3": 3.2e+19, "distance_to_the_next_conduction_band_of_its_spin_eV": 0.05, "distance_to_the_conduction_bottom_of_the_other_spin_eV": 0.27, "hole_mass_mₑ": 9.7, "hole_masses_by_direction_mₑ": {"at 15° from [11−1]": 4.4, "at 23° from the normal to the ac plane": 22, "at 2° from [101]": 30}, "hole_density_of_states_mass_mₑ": 8.7, "effective_density_of_valence_states_at_300_K_per_cm3": 6.4e+20, "distance_to_the_next_valence_band_of_its_spin_eV": 0.0, "distance_to_the_valence_top_of_the_other_spin_eV": 0.86}, "structure": {"cell": {"a": 6.942, "b": 6.985, "c": 7.391, "alpha": 88.45, "beta": 77.57, "gamma": 87.32}, "sites": [["La", "2i", 0.2243, 0.349, 0.3146], ["La", "2i", 0.2262, 0.8474, 0.3141], ["Be", "2i", 0.3886, 0.0923, 0.5618], ["Be", "2i", 0.3891, 0.5908, 0.5624], ["Pu", "2i", 0.181, 0.3739, 0.8407], ["Pu", "2i", 0.1814, 0.8741, 0.8398], ["N", "2i", 0.149, 0.1147, 0.0708], ["N", "2i", 0.1496, 0.134, 0.6274], ["N", "2i", 0.15, 0.6297, 0.6272], ["N", "2i", 0.1507, 0.6153, 0.0684], ["N", "2i", 0.4981, 0.9063, 0.661], ["N", "2i", 0.4985, 0.5931, 0.3389]], "relaxed_in": "r²SCAN", "starting_structure": "a calculated one from the Alexandria database"}, "ground_state": {"method": "r²SCAN", "program": "dft", "energy_above_hull_meV_per_atom": 20, "magnetic_order": "ferromagnetic"}, "notes_on_the_results": {"notes": ["Spin–orbit coupling, which is left out, takes much of r²SCAN's gap, so the real masses may be far from these, and even several times lighter.", "The gap of these bands, 0.45 eV, is well under HSE06's, 1.34, so their edges may be other states than the real ones, or have other shapes.", "The remaining notes are on the crystal's structure and ground state.", "The crystal's relaxation began in space group P2_1/m with 12 atoms in the primitive cell, and didn't keep that symmetry.", "The ground state's moments on plutonium are the spins alone, without the orbital moments that spin–orbit coupling brings. The real moments on plutonium, and their order, may be quite different, or they may vanish."], "on_the_method": {"known_error": "We have no test on magnets or on bands as narrow as its holes', whose masses depend strongly on the functional, and whose real carriers often hop as small polarons."}}, "run_times": {"this_property": ["r²SCAN single point with band energies, 6 runs (24 atoms, 120 k-points, spin-polarised): from 4.8 min (bands at 265 k-points) to 6.7 min (bands at 320 k-points) on 16 vCPUs (Intel Xeon), summing to 35 min.", "BoltzTraP2, band interpolation and Boltzmann transport (24 atoms, 14 bands, 602 irreducible k-points): 8 s on 4 vCPUs (AMD EPYC).", "Together these used 9.3 vCPU-hours."]}}